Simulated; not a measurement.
{"formula": "TlHgCl3", "space_group": "Pnma", "property": "relaxed structure and ground state", "method": {"name": "LAK", "program": "VASP 6.6.1", "in_general": "The crystal is relaxed with density functional theory in VASP, a plane-wave PAW code, using LAK, a meta-GGA functional, with spin. DFT starts from a learned potential's guess (PET-MAD or PET-OMat) where that lies near the starting structure, and from the starting structure too where the guess goes far. A few collinear magnetic orders are tried wherever a moment survives, and the relaxation keeps the starting symmetry unless such an order lowers it. All this is at 0 K, for perfectly ordered crystals, without zero-point energy, spin–orbit coupling, a Hubbard U or long-range dispersion forces. VASP gives the energies, forces and stresses, and our own optimiser moves the atoms and the cell, with the stress corrected for the finite cutoff.", "caveats": ["Spin–orbit coupling, which is left out, may narrow this gap. In our tests on 202 insulators with thallium, pooled over methods from PBE and r²SCAN to hybrids and G₀W₀, it took 0.15 eV off the gap in the median, and up to 1.0."]}, "structure": {"cell": {"a": 9.358, "b": 4.444, "c": 14.173}, "sites": [["Tl", "4c", 0.0501, 0.25, 0.1669], ["Hg", "4c", 0.3286, 0.25, 0.9513], ["Cl", "4c", 0.2309, 0.25, 0.7932], ["Cl", "4c", 0.3444, 0.25, 0.5152], ["Cl", "4c", 0.4524, 0.25, 0.1034]], "relaxed_in": "LAK", "starting_structure": "a calculated one from the Materials Project", "before_relaxation": {"space_group": "Pnma", "cell": {"a": 9.248, "b": 4.37, "c": 14.073}, "sites": [["Tl", "4c", 0.048, 0.25, 0.1662], ["Hg", "4c", 0.3273, 0.25, 0.9534], ["Cl", "4c", 0.2277, 0.25, 0.7953], ["Cl", "4c", 0.3445, 0.25, 0.5162], ["Cl", "4c", 0.4571, 0.25, 0.1034]]}}, "values": {"volume_Å3_per_atom": 29.47, "density_g_per_cm3": 5.76, "formation_energy_eV_per_atom": -1.065, "band_gap_eV": 3.13, "least_direct_gap_eV": 3.13, "magnetic_order": "none"}, "notes_on_the_results": {"notes": ["Relaxed TlHgCl₃: space group Pnma, 20 atoms in the primitive cell, 29.47 Å³ per atom, 5.76 g/cm³", "Neighbours: Tl has 8 Cl at 3.22 to 3.51 Å [1 more Cl at 3.87 Å]. Hg has 6 Cl (2 at 2.42 to 2.45 and 4 at 2.89 to 3.12 Å, the nearest two 174° apart). Cl1 has 1 Hg at 2.42 Å and 4 Tl (2 at 3.49 and 2 at 3.51 Å). Cl2 has 2 Hg at 2.89 Å (100° apart) and 3 Tl (1 at 3.22 and 2 at 3.25 Å). Cl3 has 3 Hg (1 at 2.45 and 2 at 3.12 Å) and 1 Tl at 3.38 Å.", "Formation energy: −1.065 eV per atom, from hcp Tl (space group P6_3/mmc), fcc Hg (space group Fm-3m, not its usual form) and Cl₂ molecules.", "Magnetism: no moments survive from a start with parallel spins.", "Band gap (LAK): 3.13 eV, direct, at the zone-boundary point k = (0, 0, 0.5). The valence bands are as high at a point near k = (0.17, 0, 0.11), to within 0.01 eV. Spin–orbit coupling, which is left out, may narrow this gap. In our tests on 202 insulators with thallium, pooled over methods from PBE and r²SCAN to hybrids and G₀W₀, it took 0.15 eV off the gap in the median, and up to 1.0. Here k is in the reciprocal axes of the conventional cell."]}, "run_times": {"this_calculation": ["VASP, LAK single point (20 atoms, 12 k-points, spin-polarised, light settings): 15 min on 4 vCPUs (AMD EPYC).", "The learned potential PET-OMat, finite-difference Hessian to precondition DFT's relaxation, 2 runs (20 atoms): 9 to 12 s each on 4 vCPUs.", "VASP, LAK relaxation, 2 runs (20 atoms): 14 min (40 k-points, 3 steps) and 18 min (12 k-points, 10 steps) on 16 vCPUs.", "VASP, LAK single point with band energies (20 atoms, 16 k-points, bands at 104 k-points): 19 min on 16 vCPUs (Intel Xeon).", "Together these used 15 vCPU-hours."]}}